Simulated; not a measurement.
{"formula": "CoNi3", "space_group": "I4/mmm", "property": "orbital make-up of the electronic states", "method": {"name": "r²SCAN, with Löwdin's projections of the states", "program": "our DFT code", "known_error": "In our tests on 61 crystals, our DFT code and VASP agreed within 0.05 eV on a centre and 1 point on a share nine times in ten, but another choice of orbitals often changes a share by 10 to 60% of itself, and typically moves a centre by 0.1 eV, or by 0.3 for an early metal's d and 0.7 for a metal's p."}, "notes": ["Our DFT code projects the states on free atoms' orbitals, made orthogonal by Löwdin's method, and our own script averages over energy, so counts and shares are approximate.", "A shell's centre is the mean energy of the middle 80% of its filled states, over all its element's atoms, and its marks are the means around their 10% and 90% points. Its count includes its share of the bonds, so a formally empty shell has one too.", "Energies are from the Fermi level, and states are counted down to −12 eV. A shell may have gaps between its marks, so its centre is a mean and needn't be a level. Weight in a distant band can pull a mark far out, and the centre too.", "Densities of states are of both spins, and are converged to about 5%, except beside narrow peaks and in dips. Those at the Fermi level are averaged over about 0.1 eV, so beside a steep edge they take in its tail.", "The rest of the states lies in shells that aren't named, such as most elements' outer s, or in no orbital, as between the atoms. Most metals' empty p shells aren't projected on, so their neighbours' counts and shares take in part of that weight.", "The remaining notes are on the crystal's structure and ground state.", "r²SCAN puts the magnetic metals Cr, Fe and Co too low in energy beside many of their compounds, so one that has been made can seem unstable, most of all where that element is among its competing phases.", "r²SCAN can give a metal moments that are too large, or that the real one lacks, and can choose the wrong order."], "structure": {"cell": {"a": 3.467, "c": 7.019}, "sites": [["Co", "2a", 0, 0, 0], ["Ni", "2b", 0, 0, 0.5], ["Ni", "4d", 0, 0.5, 0.25]], "relaxed_in": "r²SCAN", "starting_structure": "a calculated one from the Alexandria database"}, "values": {"filled_shells": {"Co 3d": {"electrons_per_atom": 7.7, "centre_eV": -2.85, "lower_mark_eV": -4.9, "upper_mark_eV": -0.7}, "Ni 3d": {"electrons_per_atom": 8.8, "centre_eV": -2.42, "lower_mark_eV": -4.5, "upper_mark_eV": -0.9}}, "states_at_the_fermi_level_per_eV_per_atom": 1.17, "mean_states_per_eV_per_atom_in_ranges_from_the_fermi_level": {"−1.5 to 0 eV": 1.59, "−0.3 to 0 eV": 1.27, "0 to 0.3 eV": 1.04, "0 to 1.5 eV": 0.83}, "shares_at_the_fermi_level_percent": {"Ni 3d": 66, "Co 3d": 26, "the rest": 8}, "states_at_the_fermi_level_per_eV_per_atom_of_its_element": {"Co 3d": 1.22, "Ni 3d": 1.03}}, "ground_state": {"method": "r²SCAN", "program": "our DFT code", "energy_above_hull_meV_per_atom": 25, "magnetic_order": "ferromagnetic"}, "notes_on_the_results": {"notes": ["Within 1.5 eV of the Fermi level the density of states, per eV and atom and averaged over about 0.1 eV, is highest (3.20) at −1.25 eV. Within 1.5 eV of the Fermi level it is lowest (0.31) at the upper end of that range.", "The remaining notes are on the crystal's structure and ground state.", "Another structure of this formula, one built by analogy with a form of CoPt₃, in space group R-3m, lies 9 meV per atom below the crystal."]}, "run_times": {"this_property": ["Our DFT code, r²SCAN single point with density of states (4 atoms, 11×11×11 k-mesh, 21×21×21 k-mesh for the density of states, spin-polarised): 24 s on 16 vCPUs (AMD EPYC)."]}}